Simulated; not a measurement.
{"formula": "CsCu3MnSe4", "space_group": "P2_1/m", "property": "Bader charges", "method": {"name": "r²SCAN, with Bader's analysis of the density", "program": "our DFT code", "known_error": "In our tests on over 100 crystals, our DFT code's and VASP's mean charges of an element differed by 0.01 e in the median, and by about 0.3 e at most, in perchlorates, where our DFT code's match a calculation with all the electrons."}, "notes": ["Sites are numbered by element in the order of the structure's list, and are given only where an element's atoms differ by 0.05 e or more.", "A Bader charge is not an oxidation state: in a salt it's usually smaller, and in an alloy it also counts how the atoms share the space.", "Our own script averages the atoms' charges, and gives any maximum of the density on a bond between two like atoms of a non-metal or metalloid to those atoms.", "Electrons between the atoms, as in an electride, count as an atom's unless the density has a maximum there.", "The remaining notes are on the crystal's structure and ground state.", "r²SCAN can give a metal moments that are too large, or that the real one lacks, and can choose the wrong order."], "values": {"mean_charges_e": {"Cs": 0.83, "Cu": 0.41, "Mn": 1.04, "Se": -0.78}, "charges_of_unlike_sites_e": {"Se1": -0.89, "Se2": -0.78, "Se3": -0.72}, "mean_basin_volumes_Å3": {"Cs": 38.8, "Cu": 13.7, "Mn": 12.7, "Se": 32.0}}, "structure": {"cell": {"a": 5.774, "b": 7.648, "c": 10.416, "beta": 106.49}, "sites": [["Cs", "2e", 0.1879, 0.25, 0.382], ["Cu", "2e", 0.1454, 0.25, 0.7963], ["Cu", "4f", 0.2789, 0.0088, 0.9979], ["Mn", "2e", 0.649, 0.25, 0.7901], ["Se", "2e", 0.8049, 0.25, 0.6049], ["Se", "2e", 0.9887, 0.25, 0.0011], ["Se", "4f", 0.4002, 0.5063, 0.7944]], "relaxed_in": "r²SCAN", "starting_structure": "a calculated one from the Open Quantum Materials Database"}, "ground_state": {"method": "r²SCAN", "program": "our DFT code", "energy_above_hull_meV_per_atom": 28, "magnetic_order": "ferromagnetic"}, "run_times": {"this_property": ["Our DFT code, r²SCAN single point with Bader charges (18 atoms, 224 k-points, spin-polarised): 5.1 min on 16 vCPUs (Intel Xeon)."]}}